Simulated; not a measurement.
{"formula": "La4InAl", "space_group": "C2/m", "property": "electric field gradients and quadrupole couplings", "method": {"name": "r²SCAN", "program": "dft", "known_error": "These runs use the DFT code's usual PAW data, as the ground state did."}, "notes": ["The gradients are for atoms at rest. Vzz is the tensor's principal value of largest size. A coupling is the size of eQVzz/h, for the isotope's tabulated quadrupole moment Q (Stone, IAEA, INDC(NDS)-0833, 2021). A site's number counts its element's sites in the structure's order.", "Spin–orbit coupling is left out, which can move the gradients at and beside In. In our tests it moved some heavy elements' by next to nothing, and Bi's in Bi₂Se₃ by over half.", "The gradients are those of the magnetic state, whose order, uneven filling of the orbitals or slight distortion can give a site a gradient or an asymmetry that the structure's symmetry forbids. Where it makes a site's atoms differ, the largest is given. An NQR line leaves out the hyperfine field of that order, which would split it.", "The remaining notes are on the crystal's structure and ground state.", "r²SCAN can give a metal moments that are too large, or that the real one lacks, and can choose the wrong order."], "caution": "Some of these results are doubtful; see the notes after them.", "structure": {"cell": {"a": 11.699, "b": 3.821, "c": 9.073, "beta": 112.81}, "sites": [["La", "4i", 0.3483, 0, 0.1817], ["La", "4i", 0.3512, 0, 0.668], ["In", "2a", 0, 0, 0], ["Al", "2c", 0, 0, 0.5]], "relaxed_in": "r²SCAN", "starting_structure": "a calculated one from the Alexandria database"}, "values": {"sites": {"La1": {"Vzz_1e21_V_per_m2": 10.6, "asymmetry": 0.49, "isotope": "139La", "quadrupole_coupling_size_MHz": 52.7, "highest_NQR_line_MHz": 11.0}, "La2": {"Vzz_1e21_V_per_m2": 11.7, "asymmetry": 0.42, "isotope": "139La", "quadrupole_coupling_size_MHz": 58.5, "highest_NQR_line_MHz": 12.3}, "In": {"Vzz_1e21_V_per_m2": 12.5, "asymmetry": 0.11, "isotope": "115In", "quadrupole_coupling_size_MHz": 233, "highest_NQR_line_MHz": 38.8}, "Al": {"Vzz_1e21_V_per_m2": 1.96, "asymmetry": 0.36, "Vzz_axis": "along b", "isotope": "27Al", "quadrupole_coupling_size_MHz": 6.95, "highest_NQR_line_MHz": 2.03}}}, "ground_state": {"method": "r²SCAN", "program": "dft", "energy_above_hull_meV_per_atom": 42, "magnetic_order": "antiferromagnetic"}, "notes_on_the_results": {"notes": ["At La1, La2 and In, a coarser mesh of k-points may change the gradient by up to a quarter, or by 0.04 × 10²¹ V/m² where it is small."]}, "run_times": {"this_property": ["r²SCAN single point with electric field gradients (12 atoms, 486 k-points, spin-polarised): 5.5 min on 16 vCPUs (Intel Xeon).", "r²SCAN single point with electric field gradients on a coarser k-mesh as a check (12 atoms, 240 k-points, spin-polarised): 85 s on 16 vCPUs (Intel Xeon).", "Together these used 1.8 vCPU-hours."]}}